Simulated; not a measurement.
{"subject": "Diffusion of Pd along the Σ17 (410)[001] symmetric tilt boundary of Cu (fcc)", "series": ["Solutes and the host's own atoms diffusing along the Σ17 (410)[001] symmetric tilt boundary of Cu (fcc), in which the moving element changes", "Diffusion of Pd along grain boundaries of Cu (fcc), in which the boundary changes", "Diffusion of Pd along the Σ17 (410)[001] symmetric tilt boundary of metals, in which the host changes"], "method": "Plane-wave PAW r²SCAN, at a cutoff of 450 eV, with no spin–orbit coupling, zero-point energy, tunnelling or entropy. The periodic cell has 162 sites and one defect, 9.1 Å from its images. Its size is fixed, as are the atoms at its second boundary, 12.0 Å away. The perfect crystal's cell has 108 sites, and meshes that are about as dense. A learned potential proposed the defect's forms and the hops between them, some of several atoms at once, within about 4.5 Å of the boundary. An optimiser of ours then relaxed on r²SCAN's forces the forms that might be lowest, and the forms and saddles of the lowest routes, aiming at 0.03 eV/Å, on 4 k-points and with a Gaussian smearing of 0.25 eV. Those runs had no spin. It passed by those of the host's hops that the potential, corrected by the case's DFT results, put about 0.3 eV or more under their route's top. Hops in which atoms pass from site to site in a ring round the cell were left out. Each relaxed hop was traced from end to end, in steps that move no atom by more than about 1 Å, so a short one may have no points but its ends and its top. No frequencies were calculated. Each energy is a single point on 32 k-points, with a search for lower electronic states, extrapolated from a smearing of 0.15 eV. There the program solves a few k-points and interpolates to the rest, and the search's trials take a coarser mesh. The other methods are such single points on r²SCAN's deciding structures, on 32 k-points, scaled to their own volume of Cu: PBEsol (360 eV, lengths × 0.9964) and RPBE (360 eV, lengths × 1.0269). Lengths, charges and moments are r²SCAN's. A route is a chain of hops that carries Pd on without end, at least partly along the named direction, and its migration barrier is its highest point over that defect's lowest form. A guest and its vacancy or extra atom travel together, within about half the cell's width, so routes on which they part are left out. Each activation energy counts from the lowest state in its own cell, so where the boundary binds the mover it can have a higher one than the crystal and still carry more. An activation energy adds the cost of forming that defect from the lowest state of Pd in the same cell, with the host's atoms taken from or given to the perfect crystal.", "known_errors": "In random cases without a gap, a second search, twice as hard and on another potential, changed the easiest direction's value by 0.03 eV on average (2% of the mean value), and by over 0.1 eV in 4 of 32, and the other direction's by 0.02 eV on average (1% of the mean value), and by over 0.1 eV in 3 of 32. In tests, mostly of metals' grain boundaries, a new search in a cell of about twice the area changed the easiest direction's value by 0.15 eV on average (8% of the mean value), and by over 0.1 eV in 7 of 12, and the other direction's by 0.13 eV on average (6% of the mean value), and by over 0.1 eV in 3 of 11. One ordered boundary or interface at 0 K isn't a real one, which is more disordered and has many routes.", "lab_check": "This sort missed its lab check, of activation energies in metals. Differences between guests in one metal were off by 0.41 eV, or 148% of their measured size. Differences between metals' self-diffusion were off by 0.50 eV, or 54% of their measured size. Most guests' measurements are of the triple product, which includes segregation, and were compared with the route's top over the guest in the perfect crystal. The median of three of our higher-energy boundaries stood for a polycrystal. Each was taken in its easiest direction, though a real polycrystal needs the harder ones too.", "clean_boundary": {"method": "r²SCAN", "crystal": "fcc", "sigma": 17, "disorientation_deg": 28.07, "energy_J_m2": 0.984, "excess_volume_A": 0.25, "work_of_separation_J_m2": 2.79, "roomiest_hole_radius_A": 2.03, "roomiest_hole_radius_in_the_bulk_A": 1.79, "repeat_in_coincidence_cells": 1, "found_by": "A search of 1,750 trials on interatomic potentials, ranked by the learned PET-MAD, varied the grains' slide, the boundary's number of atoms and its repeat, at the crystal's composition. r²SCAN relaxed the lowest candidates, and this is the lowest of those that ended soundly, or the simplest that ties with it."}, "doubts": ["Some of these results are doubtful; see the notes after them."], "in_the_perfect_crystal": [{"defect": "Pd on a site", "searched": {"PET-MAD": {"starts": 5, "forms": 1}, "r²SCAN": {"forms": 1}}, "forms": [{"form": "A", "Pd": {"neighbours_A": {"Cu": [2.57, 2.57, 2.57, 2.57, 2.57, 2.57, 2.57, 2.57, 2.57, 2.57, 2.57, 2.58]}, "next_atom_beyond_those_A": 3.57, "Voronoi_volume_A3": 12.0, "from_the_nearest_Cu_site_A": 0.0, "Bader_charge_e": -0.41}, "over_the_lowest_form_eV": {"r²SCAN": 0.0}}], "lowest_form_over_the_lowest_state_of_Pd_here_eV": {"r²SCAN": 0.0, "PBEsol": 0.0, "RPBE": 0.0}}, {"defect": "Pd in place of Cu, with one Cu vacancy", "searched": {"PET-MAD": {"starts": 20, "forms": 6, "paths": 8}, "r²SCAN": {"forms": 6, "paths": 2}}, "forms": [{"form": "A", "Pd": {"neighbours_A": {"Cu": [2.53, 2.53, 2.54, 2.54, 2.56, 2.57, 2.6, 2.6, 2.6, 2.6, 2.62]}, "next_atom_beyond_those_A": 3.48, "Voronoi_volume_A3": 13.0, "from_the_nearest_Cu_site_A": 0.09, "Bader_charge_e": -0.39}, "emptiest_Cu_site_before_it_was_emptied": {"neighbours_A": {"Cu": [2.53, 2.53, 2.53, 2.53, 2.53, 2.53, 2.53, 2.53, 2.53, 2.53, 2.53, 2.53]}, "next_atom_beyond_those_A": 3.58, "Voronoi_volume_A3": 11.4}, "nearest_atom_to_that_site_now_A": 2.44, "Pd_to_that_A": 2.44, "over_the_lowest_form_eV": {"r²SCAN": 0.0}}, {"form": "B", "Pd": {"neighbours_A": {"Cu": [2.57, 2.57, 2.57, 2.57, 2.57, 2.57, 2.57, 2.58, 2.58, 2.58, 2.58, 2.58]}, "next_atom_beyond_those_A": 3.57, "Voronoi_volume_A3": 12.1, "from_the_nearest_Cu_site_A": 0.01, "Bader_charge_e": -0.41}, "emptiest_Cu_site_before_it_was_emptied": {"neighbours_A": {"Cu": [2.53, 2.53, 2.53, 2.53, 2.53, 2.53, 2.53, 2.53, 2.53, 2.53, 2.53, 2.53]}, "next_atom_beyond_those_A": 3.58, "Voronoi_volume_A3": 11.4}, "nearest_atom_to_that_site_now_A": 2.48, "Pd_to_that_A": 6.68, "over_the_lowest_form_eV": {"r²SCAN": 0.02}}, {"form": "C", "Pd": {"neighbours_A": {"Cu": [2.56, 2.56, 2.56, 2.56, 2.57, 2.57, 2.57, 2.57, 2.57, 2.57, 2.57, 2.57]}, "next_atom_beyond_those_A": 3.57, "Voronoi_volume_A3": 12.0, "from_the_nearest_Cu_site_A": 0.01, "Bader_charge_e": -0.43}, "emptiest_Cu_site_before_it_was_emptied": {"neighbours_A": {"Cu": [2.53, 2.53, 2.53, 2.53, 2.53, 2.53, 2.53, 2.53, 2.53, 2.53, 2.53, 2.53]}, "next_atom_beyond_those_A": 3.58, "Voronoi_volume_A3": 11.4}, "nearest_atom_to_that_site_now_A": 2.5, "Pd_to_that_A": 3.57, "over_the_lowest_form_eV": {"r²SCAN": 0.04}}], "lowest_form_over_the_lowest_state_of_Pd_here_eV": {"r²SCAN": 1.12, "PBEsol": 1.23, "RPBE": 0.98}, "main_hops": [{"hop": 1, "between_forms": ["A", "A"], "atoms_that_move_A": [["Pd", 2.36]], "Pd_at_the_top": {"neighbours_A": {"Cu": [2.42, 2.42, 2.42, 2.42, 2.74, 2.74, 2.74, 2.74]}, "next_atom_beyond_those_A": 3.29, "Voronoi_volume_A3": 15.0, "Bader_charge_e": -0.29}, "top_over_its_two_ends_eV": {"r²SCAN": [0.95, 0.95]}, "top_over_the_lowest_form_eV": {"r²SCAN": 0.95}}], "lowest_route_in_any_direction": {"hops_in_a_repeat": 5, "repeat_A": 2.53, "highest_hop": 1, "migration_barrier_eV": {"r²SCAN": 0.95, "PBEsol": 0.98, "RPBE": 0.84}}}, {"defect": "Pd as an interstitial, or on a site beside an interstitial Cu atom", "not_calculated": "The learned potential put this defect's forms, and any routes that it found, over 1 eV above another's."}], "at_the_boundary": [{"defect": "Pd on a site", "searched": {"PET-MAD": {"starts": 28, "forms": 12}, "r²SCAN": {"forms": 1}}, "forms": [{"form": "A", "Pd": {"height_A": 0.0, "neighbours_A": {"Cu": [2.63, 2.64, 2.67, 2.67, 2.67, 2.67, 2.87, 2.87, 2.89, 2.89, 2.9, 2.9, 2.94, 2.94]}, "next_atom_beyond_those_A": 3.59, "Voronoi_volume_A3": 14.8, "from_the_nearest_Cu_site_A": 0.02, "Bader_charge_e": -0.27}, "over_the_lowest_form_eV": {"r²SCAN": 0.0}}], "lowest_form_over_the_lowest_state_of_Pd_here_eV": {"r²SCAN": 0.0, "PBEsol": 0.0, "RPBE": 0.0}}, {"defect": "Pd in place of Cu, with one Cu vacancy", "searched": {"PET-MAD": {"starts": 256, "forms": 221, "paths": 351}, "r²SCAN": {"forms": 21, "paths": 15, "further_tops_looked_at": 8}}, "forms": [{"form": "A", "Pd": {"height_A": 0.0, "neighbours_A": {"Cu": [2.64, 2.64, 2.68, 2.68, 2.68, 2.68, 2.81, 2.81, 2.86, 2.87, 2.87, 2.87, 2.92, 2.92]}, "next_atom_beyond_those_A": 3.6, "Voronoi_volume_A3": 14.7, "from_the_nearest_Cu_site_A": 0.04, "Bader_charge_e": -0.28}, "emptiest_Cu_site_before_it_was_emptied": {"height_A": 0.0, "neighbours_A": {"Cu": [2.37, 2.37, 2.38, 2.38, 2.38, 2.38, 2.43, 2.43, 2.54, 2.54]}, "next_atom_beyond_those_A": 3.29, "Voronoi_volume_A3": 10.8}, "nearest_atom_to_that_site_now_A": 2.18, "Pd_to_that_A": 3.7, "over_the_lowest_form_eV": {"r²SCAN": 0.0}}, {"form": "B", "Pd": {"height_A": 0.01, "neighbours_A": {"Cu": [2.64, 2.64, 2.64, 2.65, 2.66, 2.66, 2.87, 2.87, 2.88, 2.88, 2.9, 2.91, 2.91, 2.91]}, "next_atom_beyond_those_A": 3.55, "Voronoi_volume_A3": 14.7, "from_the_nearest_Cu_site_A": 0.05, "Bader_charge_e": -0.27}, "emptiest_Cu_site_before_it_was_emptied": {"height_A": 0.0, "neighbours_A": {"Cu": [2.37, 2.37, 2.38, 2.38, 2.38, 2.38, 2.43, 2.43, 2.54, 2.54]}, "next_atom_beyond_those_A": 3.29, "Voronoi_volume_A3": 10.8}, "nearest_atom_to_that_site_now_A": 2.2, "Pd_to_that_A": 4.07, "over_the_lowest_form_eV": {"r²SCAN": 0.01}}, {"form": "C", "Pd": {"height_A": 1.6, "neighbours_A": {"Cu": [2.54, 2.54, 2.55, 2.55, 2.55, 2.55, 2.66, 2.69, 2.69, 2.7, 2.78]}, "next_atom_beyond_those_A": 3.25, "Voronoi_volume_A3": 13.4, "from_the_nearest_Cu_site_A": 0.25, "Bader_charge_e": -0.37}, "emptiest_Cu_site_before_it_was_emptied": {"height_A": 0.0, "neighbours_A": {"Cu": [2.37, 2.37, 2.38, 2.38, 2.38, 2.38, 2.43, 2.43, 2.54, 2.54]}, "next_atom_beyond_those_A": 3.29, "Voronoi_volume_A3": 10.8}, "nearest_atom_to_that_site_now_A": 2.16, "Pd_to_that_A": 2.16, "over_the_lowest_form_eV": {"r²SCAN": 0.36}}, {"form": "D", "Pd": {"height_A": 1.79, "neighbours_A": {"Cu": [2.49, 2.5, 2.51, 2.58, 2.58, 2.61, 2.64, 2.68, 2.72, 2.73, 2.76, 2.8]}, "next_atom_beyond_those_A": 3.2, "Voronoi_volume_A3": 12.9, "from_the_nearest_Cu_site_A": 0.28, "Bader_charge_e": -0.37}, "emptiest_Cu_site_before_it_was_emptied": {"height_A": 1.15, "neighbours_A": {"Cu": [2.31, 2.37, 2.43, 2.43, 2.43, 2.48, 2.55, 2.55, 2.65, 2.65]}, "next_atom_beyond_those_A": 3.39, "Voronoi_volume_A3": 11.9}, "nearest_atom_to_that_site_now_A": 1.62, "Pd_to_that_A": 3.93, "host_atoms_well_off_their_sites": 1, "over_the_lowest_form_eV": {"r²SCAN": 0.63}}, {"form": "E", "Pd": {"height_A": 2.08, "neighbours_A": {"Cu": [2.48, 2.5, 2.53, 2.55, 2.57, 2.58, 2.72, 2.77, 2.78, 2.82, 2.98]}, "next_atom_beyond_those_A": 3.16, "Voronoi_volume_A3": 14.3, "from_the_nearest_Cu_site_A": 0.28, "Bader_charge_e": -0.36}, "emptiest_Cu_site_before_it_was_emptied": {"height_A": 1.85, "neighbours_A": {"Cu": [2.37, 2.43, 2.43, 2.49, 2.56, 2.56, 2.59, 2.59, 2.59, 2.59, 2.62, 2.85]}, "next_atom_beyond_those_A": 3.44, "Voronoi_volume_A3": 11.7}, "nearest_atom_to_that_site_now_A": 2.07, "Pd_to_that_A": 2.18, "over_the_lowest_form_eV": {"r²SCAN": 0.84}}, {"form": "F", "Pd": {"height_A": 0.0, "neighbours_A": {"Cu": [2.44, 2.44, 2.45, 2.45, 2.46, 2.46, 2.48, 2.48, 2.59, 2.6]}, "next_atom_beyond_those_A": 3.22, "Voronoi_volume_A3": 11.6, "from_the_nearest_Cu_site_A": 0.02, "Bader_charge_e": -0.48}, "emptiest_Cu_site_before_it_was_emptied": {"height_A": 0.0, "neighbours_A": {"Cu": [2.37, 2.37, 2.38, 2.38, 2.38, 2.38, 2.43, 2.43, 2.54, 2.54]}, "next_atom_beyond_those_A": 3.29, "Voronoi_volume_A3": 10.8}, "nearest_atom_to_that_site_now_A": 2.15, "Pd_to_that_A": 3.6, "over_the_lowest_form_eV": {"r²SCAN": 0.9}}, {"form": "G", "Pd": {"height_A": 0.01, "neighbours_A": {"Cu": [2.44, 2.45, 2.45, 2.45, 2.46, 2.47, 2.48, 2.5, 2.59, 2.6]}, "next_atom_beyond_those_A": 3.27, "Voronoi_volume_A3": 11.7, "from_the_nearest_Cu_site_A": 0.06, "Bader_charge_e": -0.47}, "emptiest_Cu_site_before_it_was_emptied": {"height_A": 1.15, "neighbours_A": {"Cu": [2.31, 2.37, 2.43, 2.43, 2.43, 2.48, 2.55, 2.55, 2.65, 2.65]}, "next_atom_beyond_those_A": 3.39, "Voronoi_volume_A3": 11.9}, "nearest_atom_to_that_site_now_A": 1.96, "Pd_to_that_A": 4.38, "over_the_lowest_form_eV": {"r²SCAN": 1.08}}, {"form": "H", "Pd": {"height_A": 0.03, "neighbours_A": {"Cu": [2.45, 2.45, 2.46, 2.46, 2.46, 2.47, 2.47, 2.52, 2.59, 2.6]}, "next_atom_beyond_those_A": 3.26, "Voronoi_volume_A3": 11.8, "from_the_nearest_Cu_site_A": 0.03, "Bader_charge_e": -0.47}, "emptiest_Cu_site_before_it_was_emptied": {"height_A": 1.85, "neighbours_A": {"Cu": [2.37, 2.43, 2.43, 2.49, 2.56, 2.56, 2.59, 2.59, 2.59, 2.59, 2.62, 2.85]}, "next_atom_beyond_those_A": 3.44, "Voronoi_volume_A3": 11.7}, "nearest_atom_to_that_site_now_A": 2.08, "Pd_to_that_A": 4.29, "over_the_lowest_form_eV": {"r²SCAN": 1.39}}], "main_hops": [{"hop": 1, "between_forms": ["one that isn't listed", "D"], "atoms_that_move_A": [["Cu", 2.2], ["Cu", 0.82]], "Cu_at_the_top": {"height_A": 0.64, "neighbours_A": {"Cu": [2.28, 2.31, 2.31, 2.49, 2.54, 2.55, 2.61, 2.7]}, "next_atom_beyond_those_A": 3.07, "Voronoi_volume_A3": 13.0, "Bader_charge_e": 0.02}, "top_over_the_lowest_form_eV": {"r²SCAN": 0.92}}, {"hop": 2, "between_forms": ["D", "E"], "atoms_that_move_A": [["Pd", 1.92], ["Cu", 1.66]], "Pd_at_the_top": {"height_A": 1.84, "neighbours_A": {"Cu": [2.44, 2.49, 2.56, 2.63, 2.64, 2.64, 2.67, 2.73, 2.84, 3.04]}, "next_atom_beyond_those_A": 3.27, "Voronoi_volume_A3": 14.8, "Bader_charge_e": -0.33}, "top_over_its_two_ends_eV": {"r²SCAN": [0.36, 0.14]}, "top_over_the_lowest_form_eV": {"r²SCAN": 0.99}}, {"hop": 3, "between_forms": ["C", "G"], "atoms_that_move_A": [["Cu", 2.35], ["Pd", 2.16], ["Cu", 2.1]], "Pd_at_the_top": {"height_A": 0.28, "neighbours_A": {"Cu": [2.42, 2.46, 2.5, 2.54, 2.56, 2.58, 2.58, 2.59, 2.63, 2.66]}, "next_atom_beyond_those_A": 3.07, "Voronoi_volume_A3": 12.7, "Bader_charge_e": -0.42}, "top_over_its_two_ends_eV": {"r²SCAN": [0.83, 0.11]}, "top_over_the_lowest_form_eV": {"r²SCAN": 1.2}}, {"hop": 4, "between_forms": ["H", "F"], "atoms_that_move_A": [["Cu", 1.95]], "Cu_at_the_top": {"height_A": 0.53, "neighbours_A": {"Cu": [2.35, 2.35, 2.42, 2.42, 2.45, 2.64, 2.66, 2.68]}, "next_atom_beyond_those_A": 2.99, "Voronoi_volume_A3": 13.5, "Bader_charge_e": 0.02}, "top_over_its_two_ends_eV": {"r²SCAN": [0.07, 0.56]}, "top_over_the_lowest_form_eV": {"r²SCAN": 1.46}}, {"hop": 5, "between_forms": ["one that isn't listed", "H"], "atoms_that_move_A": [["Cu", 1.74], ["Cu", 1.44], ["Cu", 1.28], ["Cu", 1.15]], "Cu_at_the_top": {"height_A": 1.95, "neighbours_A": {"Cu": [2.38, 2.42, 2.5, 2.5, 2.52, 2.53, 2.63, 2.69]}, "next_atom_beyond_those_A": 3.06, "Voronoi_volume_A3": 14.0, "Bader_charge_e": 0.04}, "top_over_the_lowest_form_eV": {"r²SCAN": 1.47}}], "lowest_route_along_[001]": {"hops_in_a_repeat": 10, "repeat_A": {"[001]": 3.58, "[1-40]": 0.0}, "highest_hop": 2, "migration_barrier_eV": {"r²SCAN": 0.99, "PBEsol": 1.05, "RPBE": 0.85}}, "lowest_route_along_[1-40]": {"hops_in_a_repeat": 20, "repeat_A": {"[001]": 1.79, "[1-40]": 7.37}, "highest_hop": 5, "migration_barrier_eV": {"r²SCAN": 1.47, "PBEsol": 1.54, "RPBE": 1.21}}}, {"defect": "Pd as an interstitial, or on a site beside an interstitial Cu atom", "searched": {"PET-MAD": {"starts": 165, "forms": 91, "paths": 978}, "r²SCAN": {"forms": 17, "paths": 10, "further_tops_looked_at": 23}}, "forms": [{"form": "A", "Pd": {"height_A": 0.01, "neighbours_A": {"Cu": [2.57, 2.63, 2.63, 2.64, 2.66, 2.68, 2.83, 2.84, 2.85, 2.88, 2.93, 2.97, 3.01, 3.03]}, "next_atom_beyond_those_A": 3.39, "Voronoi_volume_A3": 14.7, "from_the_nearest_Cu_site_A": 0.11, "Bader_charge_e": -0.28}, "Cu_atom_farthest_off_a_site": {"height_A": 0.08, "neighbours_A": {"Cu": [2.3, 2.33, 2.34, 2.35, 2.35, 2.36, 2.36, 2.5, 2.55, 2.64, 2.82]}, "next_atom_beyond_those_A": 3.59, "Voronoi_volume_A3": 10.4, "from_the_nearest_Cu_site_A": 1.83}, "Pd_to_that_A": 4.15, "host_atoms_well_off_their_sites": 1, "over_the_lowest_form_eV": {"r²SCAN": 0.0}}, {"form": "B", "Pd": {"height_A": 1.06, "neighbours_A": {"Cu": [2.45, 2.45, 2.46, 2.5, 2.57, 2.58, 2.61, 2.62, 2.68, 2.8, 2.9]}, "next_atom_beyond_those_A": 3.2, "Voronoi_volume_A3": 13.0, "from_the_nearest_Cu_site_A": 0.34, "Bader_charge_e": -0.39}, "Cu_atom_farthest_off_a_site": {"height_A": 0.21, "neighbours_A": {"Cu": [2.32, 2.32, 2.34, 2.35, 2.37, 2.41, 2.5, 2.54, 2.62, 3.0], "Pd": [2.5]}, "next_atom_beyond_those_A": 3.53, "Voronoi_volume_A3": 10.9, "from_the_nearest_Cu_site_A": 1.79}, "Pd_to_that_A": 2.5, "host_atoms_well_off_their_sites": 1, "over_the_lowest_form_eV": {"r²SCAN": 0.53}}, {"form": "C", "Pd": {"height_A": 1.04, "neighbours_A": {"Cu": [2.42, 2.49, 2.54, 2.55, 2.57, 2.61, 2.63, 2.64, 2.65, 2.66, 2.79]}, "next_atom_beyond_those_A": 3.39, "Voronoi_volume_A3": 13.0, "from_the_nearest_Cu_site_A": 0.24, "Bader_charge_e": -0.4}, "Cu_atom_farthest_off_a_site": {"height_A": 0.59, "neighbours_A": {"Cu": [2.33, 2.35, 2.36, 2.38, 2.45, 2.46, 2.57, 2.61, 2.74], "Pd": [2.79]}, "next_atom_beyond_those_A": 3.14, "Voronoi_volume_A3": 12.0, "from_the_nearest_Cu_site_A": 1.42}, "Pd_to_that_A": 2.79, "host_atoms_well_off_their_sites": 2, "over_the_lowest_form_eV": {"r²SCAN": 0.59}}, {"form": "D", "Pd": {"height_A": 1.64, "neighbours_A": {"Cu": [2.48, 2.48, 2.49, 2.49, 2.52, 2.52, 2.55, 2.56, 2.56, 2.69, 2.7, 2.7]}, "next_atom_beyond_those_A": 3.35, "Voronoi_volume_A3": 11.8, "from_the_nearest_Cu_site_A": 0.11, "Bader_charge_e": -0.4}, "Cu_atom_farthest_off_a_site": {"height_A": 0.26, "neighbours_A": {"Cu": [2.29, 2.31, 2.34, 2.34, 2.4, 2.4, 2.47, 2.61, 2.61], "Pd": [2.48]}, "next_atom_beyond_those_A": 3.09, "Voronoi_volume_A3": 10.8, "from_the_nearest_Cu_site_A": 1.79}, "Pd_to_that_A": 2.48, "host_atoms_well_off_their_sites": 1, "over_the_lowest_form_eV": {"r²SCAN": 0.64}}, {"form": "E", "Pd": {"height_A": 1.11, "neighbours_A": {"Cu": [2.43, 2.43, 2.46, 2.53, 2.53, 2.58, 2.62, 2.63, 2.63, 2.65, 2.65, 2.82]}, "next_atom_beyond_those_A": 3.43, "Voronoi_volume_A3": 12.0, "from_the_nearest_Cu_site_A": 0.26, "Bader_charge_e": -0.42}, "Cu_atom_farthest_off_a_site": {"height_A": 0.47, "neighbours_A": {"Cu": [2.32, 2.35, 2.37, 2.38, 2.46, 2.52, 2.53, 2.6, 2.63], "Pd": [2.43]}, "next_atom_beyond_those_A": 3.37, "Voronoi_volume_A3": 11.4, "from_the_nearest_Cu_site_A": 1.84}, "Pd_to_that_A": 2.43, "host_atoms_well_off_their_sites": 3, "over_the_lowest_form_eV": {"r²SCAN": 0.74}}, {"form": "F", "Pd": {"height_A": 0.59, "neighbours_A": {"Cu": [2.4, 2.42, 2.42, 2.47, 2.54, 2.56, 2.62, 2.71, 2.77, 2.78]}, "next_atom_beyond_those_A": 3.15, "Voronoi_volume_A3": 13.0, "from_the_nearest_Cu_site_A": 1.42, "Bader_charge_e": -0.38}, "Cu_atom_farthest_off_a_site": {"height_A": 0.53, "neighbours_A": {"Cu": [2.33, 2.35, 2.36, 2.36, 2.45, 2.46, 2.68, 2.68, 2.73], "Pd": [2.71]}, "next_atom_beyond_those_A": 3.03, "Voronoi_volume_A3": 12.0, "from_the_nearest_Cu_site_A": 1.53}, "Pd_to_that_A": 2.71, "host_atoms_well_off_their_sites": 2, "over_the_lowest_form_eV": {"r²SCAN": 0.77}}, {"form": "G", "Pd": {"height_A": 1.87, "neighbours_A": {"Cu": [2.47, 2.54, 2.55, 2.55, 2.55, 2.58, 2.58, 2.6, 2.6, 2.65, 2.67, 2.67]}, "next_atom_beyond_those_A": 3.52, "Voronoi_volume_A3": 12.2, "from_the_nearest_Cu_site_A": 0.04, "Bader_charge_e": -0.41}, "Cu_atom_farthest_off_a_site": {"height_A": 1.15, "neighbours_A": {"Cu": [2.17, 2.29, 2.32, 2.32, 2.34, 2.5, 2.5, 2.56, 2.56]}, "next_atom_beyond_those_A": 2.99, "Voronoi_volume_A3": 10.8, "from_the_nearest_Cu_site_A": 1.2}, "Pd_to_that_A": 3.52, "host_atoms_well_off_their_sites": 2, "over_the_lowest_form_eV": {"r²SCAN": 0.99}}], "main_hops": [{"hop": 1, "between_forms": ["B", "F"], "atoms_that_move_A": [["Pd", 1.18], ["Cu", 0.94], ["Cu", 0.9]], "Pd_at_the_top": {"height_A": 0.59, "neighbours_A": {"Cu": [2.4, 2.42, 2.42, 2.47, 2.54, 2.56, 2.62, 2.71, 2.77, 2.78]}, "next_atom_beyond_those_A": 3.15, "Voronoi_volume_A3": 13.0, "Bader_charge_e": -0.38}, "top": "Its higher end, as no barrier was found between the two.", "top_over_its_two_ends_eV": {"r²SCAN": [0.24, 0.0]}, "top_over_the_lowest_form_eV": {"r²SCAN": 0.77}}, {"hop": 2, "between_forms": ["F", "F"], "atoms_that_move_A": [["Cu", 1.38], ["Cu", 1.38], ["Pd", 0.96]], "Pd_at_the_top": {"height_A": 0.53, "neighbours_A": {"Cu": [2.4, 2.41, 2.46, 2.53, 2.54, 2.68, 2.68, 2.69, 2.69, 2.7]}, "next_atom_beyond_those_A": 3.04, "Voronoi_volume_A3": 13.0, "Bader_charge_e": -0.38}, "top_over_its_two_ends_eV": {"r²SCAN": [0.11, 0.11]}, "top_over_the_lowest_form_eV": {"r²SCAN": 0.88}}, {"hop": 3, "between_forms": ["C", "E"], "atoms_that_move_A": [["Cu", 1.94], ["Cu", 0.98], ["Cu", 0.91], ["Cu", 0.9]], "Cu_at_the_top": {"height_A": 0.73, "neighbours_A": {"Cu": [2.29, 2.35, 2.36, 2.46, 2.46, 2.52, 2.66, 2.9], "Pd": [2.39]}, "next_atom_beyond_those_A": 2.92, "Voronoi_volume_A3": 12.1, "Bader_charge_e": 0.02}, "top_over_its_two_ends_eV": {"r²SCAN": [0.33, 0.18]}, "top_over_the_lowest_form_eV": {"r²SCAN": 0.91}}, {"hop": 4, "between_forms": ["one that isn't listed", "one that isn't listed"], "atoms_that_move_A": [["Pd", 2.97], ["Cu", 1.95], ["Cu", 1.5], ["Cu", 1.08], ["Cu", 0.86], ["Cu", 0.81]], "Pd_at_the_top": {"height_A": 1.12, "neighbours_A": {"Cu": [2.4, 2.42, 2.45, 2.46, 2.48, 2.55, 2.59, 2.62, 2.66]}, "next_atom_beyond_those_A": 3.11, "Voronoi_volume_A3": 12.9, "Bader_charge_e": -0.41}, "top_over_the_lowest_form_eV": {"r²SCAN": 1.76}}, {"hop": 5, "between_forms": ["G", "D"], "atoms_that_move_A": [["Cu", 2.62], ["Pd", 2.6], ["Cu", 2.42], ["Cu", 1.31]], "Pd_at_the_top": {"height_A": 1.84, "neighbours_A": {"Cu": [2.36, 2.38, 2.43, 2.44, 2.54, 2.59, 2.63, 2.77, 2.85, 2.92]}, "next_atom_beyond_those_A": 3.23, "Voronoi_volume_A3": 13.2, "Bader_charge_e": -0.36}, "top_over_its_two_ends_eV": {"r²SCAN": [0.82, 1.17]}, "top_over_the_lowest_form_eV": {"r²SCAN": 1.81}}], "lowest_route_along_[001]": {"hops_in_a_repeat": 7, "repeat_A": {"[001]": 3.58, "[1-40]": 0.0}, "highest_hop": 3, "migration_barrier_eV": {"r²SCAN": 0.91, "PBEsol": 0.9, "RPBE": 0.72}}, "lowest_route_along_[1-40]": {"hops_in_a_repeat": 9, "repeat_A": {"[001]": 1.79, "[1-40]": 7.37}, "highest_hop": 5, "migration_barrier_eV": {"r²SCAN": 1.81, "PBEsol": 1.89, "RPBE": 1.51}}}], "result": {"in the perfect crystal": {"carried_in_r²SCAN_by": "Pd in place of Cu, with one Cu vacancy", "activation_energy_eV": {"r²SCAN": 2.07, "PBEsol": 2.2, "RPBE": 1.82}}, "along [001]": {"carried_in_r²SCAN_by": "Pd as an interstitial, or on a site beside an interstitial Cu atom", "activation_energy_eV": {"r²SCAN": 1.23, "PBEsol": 1.22, "RPBE": 1.0}}, "along [1-40]": {"carried_in_r²SCAN_by": "Pd in place of Cu, with one Cu vacancy", "activation_energy_eV": {"r²SCAN": 1.9, "PBEsol": 1.99, "RPBE": 1.57}}, "segregation_energy_eV_negative_if_bound": {"r²SCAN": -0.51, "PBEsol": -0.49, "RPBE": -0.37}, "easiest_top_over_the_lowest_state_in_the_perfect_crystal_eV": {"r²SCAN": 0.72, "PBEsol": 0.74, "RPBE": 0.63}, "easiest_direction_less_the_perfect_crystal_eV": {"r²SCAN": -0.84, "PBEsol": -0.98, "RPBE": -0.82}, "agreement": "The methods agree on the sign. In r²SCAN, PBEsol and RPBE the activation energy is lower along the boundary. They span 0.16 eV, or 16% of the largest.", "with_the_segregation_energy_counted": {"about": "That difference plus the segregation energy is the change in the activation energy of the flux of Pd, while it's dilute and in equilibrium with the perfect crystal. A strongly bound one soon fills its sites, and then gains less.", "easiest_direction_less_the_perfect_crystal_eV": {"r²SCAN": -1.35, "PBEsol": -1.47, "RPBE": -1.19}, "agreement": "The methods agree on the sign. In r²SCAN, PBEsol and RPBE that flux has a lower activation energy along the boundary. They span 0.28 eV, or 19% of the largest."}, "log10_rates": {"about": "The common logarithm of (kT/h) exp(−E/kT), per second, with that activation energy as E. The prefactor is assumed, and entropies and correlation are left out, so it may be off by a few powers of ten.", "at_100_C": {"easiest direction": {"r²SCAN": -3.7, "PBEsol": -3.6, "RPBE": -0.6, "spread": 3.1}, "perfect crystal": {"r²SCAN": -15.1, "PBEsol": -16.8, "RPBE": -11.7, "spread": 5.1}}, "at_400_C": {"easiest direction": {"r²SCAN": 3.9, "PBEsol": 4.0, "RPBE": 5.7, "spread": 1.8}, "perfect crystal": {"r²SCAN": -2.4, "PBEsol": -3.3, "RPBE": -0.5, "spread": 2.8}}}}, "structures": {"of": "Pd as an interstitial, or on a site beside an interstitial Cu atom, at the boundary, relaxed in r²SCAN", "cell_A": [[5.3635, -7.3714, 0.0], [5.3635, 7.3714, 0.0], [0.0, 0.0, 23.923]], "boundary_at_z_A": 11.96, "symbols": "Cu Cu Cu Cu Cu Cu Cu Cu Cu Cu Cu Cu Cu Cu Cu Cu Cu Cu Cu Cu Cu Cu Cu Cu Cu Cu Cu Cu Cu Cu Cu Cu Cu Cu Cu Cu Cu Cu Cu Cu Cu Cu Cu Cu Cu Cu Cu Cu Cu Cu Cu Cu Cu Cu Cu Cu Cu Cu Cu Cu Cu Cu Cu Cu Cu Cu Cu Cu Cu Cu Cu Cu Cu Cu Cu Cu Cu Cu Cu Cu Cu Cu Cu Cu Cu Cu Cu Cu Cu Cu Cu Cu Cu Cu Cu Cu Cu Cu Cu Cu Cu Cu Cu Cu Cu Cu Cu Cu Cu Cu Cu Cu Cu Cu Cu Cu Cu Cu Cu Cu Cu Cu Cu Cu Cu Cu Cu Cu Cu Cu Cu Cu Cu Cu Cu Cu Cu Cu Cu Cu Cu Cu Cu Cu Cu Cu Cu Cu Cu Cu Cu Cu Cu Cu Cu Cu Cu Cu Cu Cu Cu Cu Pd", "lowest_form_A": [[1.79, 3.15, 0.0], [0.0, 5.0, 0.0], [1.79, 6.81, 0.0], [0.0, 1.58, 1.15], [0.0, 7.17, 1.53], [1.79, 5.32, 1.85], [1.79, 5.32, 22.07], [0.0, 7.17, 22.39], [0.0, 1.58, 22.77], [5.36, 3.15, 0.0], [3.58, 5.0, 0.0], [5.36, 6.81, 0.0], [3.58, 1.58, 1.15], [3.58, 7.17, 1.53], [5.36, 5.32, 1.85], [5.36, 5.32, 22.07], [3.58, 7.17, 22.39], [3.58, 1.58, 22.77], [8.94, 3.15, 0.0], [7.15, 5.0, 0.0], [8.94, 6.81, 0.0], [7.15, 1.58, 1.15], [7.15, 7.17, 1.53], [8.94, 5.32, 1.85], [8.94, 5.32, 22.07], [7.15, 7.17, 22.39], [7.15, 1.58, 22.77], [0.0, 3.71, 2.19], [1.79, 2.01, 2.73], [0.0, 0.19, 3.2], [-0.0, 5.82, 3.6], [1.79, 4.13, 4.01], [-0.0, 2.41, 4.42], [1.79, 0.65, 4.89], [1.79, 6.28, 5.32], [-0.02, 4.55, 5.76], [1.79, 2.83, 6.13], [-0.0, 1.11, 6.58], [0.01, 6.72, 7.03], [1.79, 4.95, 7.44], [0.0, 3.26, 7.91], [1.79, 1.59, 8.25], [1.8, 7.2, 8.71], [0.1, 5.36, 9.17], [1.82, 3.64, 9.76], [0.01, 2.04, 10.09], [1.8, 0.34, 10.26], [1.87, 5.82, 10.8], [-1.59, 5.78, 10.74], [1.83, 2.27, 11.97], [0.04, 0.49, 11.95], [1.84, 5.81, 13.13], [1.79, 0.26, 13.63], [0.02, 2.0, 13.84], [1.81, 3.62, 14.17], [0.06, 5.32, 14.74], [1.79, 7.14, 15.22], [1.79, 1.54, 15.65], [0.0, 3.22, 16.01], [1.78, 4.93, 16.46], [0.0, 6.69, 16.89], [0.0, 1.08, 17.35], [1.79, 2.81, 17.78], [-0.01, 4.52, 18.17], [1.79, 6.26, 18.6], [1.79, 0.63, 19.04], [-0.0, 2.39, 19.51], [1.79, 4.11, 19.91], [-0.0, 5.81, 20.32], [0.0, 0.18, 20.73], [1.79, 2.0, 21.19], [0.0, 3.71, 21.74], [3.58, 3.71, 2.19], [5.36, 2.01, 2.72], [3.57, 0.19, 3.2], [3.58, 5.82, 3.6], [5.37, 4.12, 4.01], [3.58, 2.41, 4.42], [5.37, 0.66, 4.87], [5.38, 6.28, 5.34], [3.6, 4.55, 5.76], [5.38, 2.83, 6.17], [3.59, 1.1, 6.58], [3.57, 6.74, 7.01], [5.38, 4.98, 7.52], [3.59, 3.24, 7.9], [5.38, 1.56, 8.32], [5.34, 7.19, 8.72], [3.51, 5.38, 9.09], [5.34, 3.66, 9.74], [3.6, 2.02, 10.09], [5.41, 0.22, 10.41], [5.07, 5.75, 10.78], [3.49, 4.12, 12.01], [5.27, 2.28, 11.97], [3.55, 0.49, 11.95], [5.16, 5.72, 13.15], [5.38, 0.18, 13.51], [3.58, 1.98, 13.84], [5.34, 3.6, 14.19], [3.53, 5.34, 14.8], [5.35, 7.15, 15.2], [5.36, 1.51, 15.62], [3.58, 3.22, 16.02], [5.38, 4.94, 16.4], [3.58, 6.7, 16.91], [3.58, 1.07, 17.34], [5.37, 2.81, 17.76], [3.59, 4.53, 18.17], [5.38, 6.26, 18.58], [5.36, 0.64, 19.05], [3.58, 2.39, 19.5], [5.37, 4.11, 19.91], [3.58, 5.81, 20.32], [3.58, 0.18, 20.73], [5.36, 2.0, 21.2], [3.58, 3.71, 21.74], [7.15, 3.71, 2.18], [8.94, 2.01, 2.72], [7.15, 0.19, 3.19], [7.15, 5.82, 3.6], [8.93, 4.12, 4.01], [7.15, 2.41, 4.42], [8.94, 0.66, 4.87], [8.93, 6.27, 5.35], [7.16, 4.55, 5.77], [8.93, 2.84, 6.17], [7.15, 1.12, 6.58], [7.16, 6.72, 7.08], [8.94, 4.98, 7.55], [7.16, 3.28, 7.95], [8.93, 1.57, 8.31], [8.98, 7.19, 8.72], [7.13, 5.39, 9.32], [8.96, 3.65, 9.76], [7.14, 2.07, 10.12], [8.92, 0.26, 10.39], [7.12, 6.05, 11.88], [7.16, 3.77, 12.19], [9.02, 2.26, 11.97], [7.16, 0.58, 11.97], [9.09, 5.74, 13.15], [8.94, 0.21, 13.53], [7.15, 1.96, 13.9], [8.96, 3.6, 14.18], [7.14, 5.33, 14.61], [8.96, 7.14, 15.2], [8.95, 1.52, 15.62], [7.15, 3.24, 16.0], [8.94, 4.94, 16.39], [7.16, 6.69, 16.85], [7.15, 1.08, 17.34], [8.94, 2.81, 17.76], [7.16, 4.53, 18.16], [8.94, 6.25, 18.58], [8.94, 0.64, 19.05], [7.15, 2.39, 19.5], [8.93, 4.11, 19.92], [7.15, 5.81, 20.32], [7.15, 0.18, 20.73], [8.94, 2.0, 21.2], [7.15, 3.71, 21.74], [5.46, -3.19, 11.95]], "top_of_the_easiest_route_A": [[1.79, 3.15, 0.0], [0.0, 5.0, 0.0], [1.79, 6.81, 0.0], [0.0, 1.58, 1.15], [0.0, 7.17, 1.53], [1.79, 5.32, 1.85], [1.79, 5.32, 22.07], [0.0, 7.17, 22.39], [0.0, 1.58, 22.77], [5.36, 3.15, 0.0], [3.58, 5.0, 0.0], [5.36, 6.81, 0.0], [3.58, 1.58, 1.15], [3.58, 7.17, 1.53], [5.36, 5.32, 1.85], [5.36, 5.32, 22.07], [3.58, 7.17, 22.39], [3.58, 1.58, 22.77], [8.94, 3.15, 0.0], [7.15, 5.0, 0.0], [8.94, 6.81, 0.0], [7.15, 1.58, 1.15], [7.15, 7.17, 1.53], [8.94, 5.32, 1.85], [8.94, 5.32, 22.07], [7.15, 7.17, 22.39], [7.15, 1.58, 22.77], [0.0, 3.72, 2.18], [1.79, 2.04, 2.71], [0.0, 0.22, 3.19], [0.01, 5.85, 3.6], [1.79, 4.15, 4.01], [0.01, 2.45, 4.4], [1.79, 0.71, 4.85], [1.8, 6.33, 5.33], [0.02, 4.6, 5.76], [1.8, 2.9, 6.17], [0.03, 1.18, 6.57], [0.0, 6.83, 7.0], [1.8, 5.06, 7.5], [0.03, 3.34, 7.94], [1.81, 1.7, 8.36], [1.79, 7.22, 8.81], [-0.08, 5.51, 9.04], [1.82, 4.01, 9.92], [0.11, 2.21, 10.18], [1.81, 0.31, 10.42], [0.55, 5.76, 11.23], [-0.09, 3.83, 12.43], [1.78, 2.26, 12.08], [-0.04, 0.54, 11.96], [3.65, 3.79, 12.46], [1.79, 0.06, 13.47], [-0.04, 1.85, 13.93], [1.79, 3.41, 14.36], [-0.09, 5.24, 14.84], [1.79, 7.09, 15.29], [1.78, 1.37, 15.65], [-0.03, 3.13, 16.07], [1.79, 4.87, 16.45], [-0.01, 6.62, 16.92], [-0.0, 0.99, 17.36], [1.79, 2.74, 17.77], [-0.0, 4.47, 18.18], [1.79, 6.2, 18.61], [1.79, 0.59, 19.06], [0.0, 2.35, 19.51], [1.79, 4.08, 19.92], [0.0, 5.78, 20.33], [0.0, 0.16, 20.74], [1.79, 1.98, 21.2], [0.0, 3.7, 21.74], [3.58, 3.72, 2.17], [5.36, 2.04, 2.71], [3.58, 0.22, 3.19], [3.58, 5.85, 3.6], [5.36, 4.15, 4.01], [3.58, 2.45, 4.4], [5.37, 0.71, 4.86], [5.37, 6.33, 5.32], [3.58, 4.6, 5.77], [5.36, 2.88, 6.14], [3.56, 1.19, 6.56], [3.59, 6.82, 7.02], [5.4, 5.03, 7.46], [3.57, 3.35, 7.95], [5.35, 1.66, 8.27], [5.44, 7.29, 8.69], [3.67, 5.52, 9.08], [5.38, 3.71, 9.75], [3.5, 2.22, 10.19], [5.28, 0.45, 10.29], [5.54, 5.86, 10.73], [3.21, 5.8, 11.35], [5.49, 2.3, 11.99], [3.62, 0.56, 11.98], [5.3, 5.67, 13.06], [5.4, 0.1, 13.52], [3.62, 1.84, 13.96], [5.43, 3.53, 14.23], [3.67, 5.23, 14.83], [5.37, 7.03, 15.19], [5.39, 1.42, 15.64], [3.6, 3.13, 16.07], [5.42, 4.86, 16.47], [3.6, 6.62, 16.92], [3.58, 0.99, 17.36], [5.37, 2.74, 17.8], [3.58, 4.47, 18.18], [5.37, 6.2, 18.62], [5.36, 0.59, 19.07], [3.57, 2.35, 19.51], [5.36, 4.07, 19.93], [3.58, 5.78, 20.33], [3.57, 0.16, 20.74], [5.36, 1.98, 21.2], [3.57, 3.7, 21.74], [7.15, 3.72, 2.18], [8.94, 2.03, 2.71], [7.15, 0.22, 3.19], [7.15, 5.85, 3.6], [8.95, 4.16, 4.01], [7.16, 2.44, 4.41], [8.95, 0.7, 4.86], [8.95, 6.33, 5.31], [7.16, 4.59, 5.73], [8.95, 2.88, 6.14], [7.16, 1.16, 6.59], [7.16, 6.8, 7.0], [8.93, 5.01, 7.43], [7.16, 3.31, 7.9], [8.97, 1.66, 8.26], [8.9, 7.29, 8.68], [7.19, 5.43, 9.11], [8.96, 3.71, 9.76], [7.16, 2.11, 10.08], [9.04, 0.46, 10.27], [8.87, 5.87, 10.74], [7.18, 4.22, 11.99], [8.84, 2.28, 11.99], [7.17, 0.42, 11.83], [9.01, 5.7, 13.08], [8.91, 0.08, 13.52], [7.16, 1.86, 13.84], [8.88, 3.54, 14.22], [7.15, 5.27, 14.68], [8.93, 7.04, 15.2], [8.93, 1.42, 15.64], [7.16, 3.14, 16.03], [8.89, 4.86, 16.48], [7.15, 6.61, 16.91], [7.16, 1.01, 17.39], [8.93, 2.74, 17.79], [7.15, 4.46, 18.21], [8.93, 6.2, 18.62], [8.94, 0.59, 19.07], [7.15, 2.35, 19.53], [8.94, 4.08, 19.93], [7.15, 5.78, 20.34], [7.15, 0.16, 20.74], [8.94, 1.98, 21.2], [7.15, 3.7, 21.75], [1.78, 5.57, 13.28]]}, "notes_on_the_results": {"doubts": ["For Pd in place of Cu, with one Cu vacancy, at the boundary: in this narrow cell it can travel through its periodic image, by a closed row of displaced atoms or by leaving a part of itself behind, which is no lone defect's route. Such forms, and the hops whose proposed paths do so, were set aside. ", "For Pd as an interstitial, or on a site beside an interstitial Cu atom, at the boundary: its highest hop along [1-40] moves 4 atoms at once, by 8.9 Å in all, in a cell only 9.1 Å wide, so its barrier may depend on that width."]}, "run_times": ["search for forms and paths on the learned potential PET-MAD, 26 runs (107 to 163 atoms): 2 to 4,101 s each on 8 vCPUs (AMD EPYC, Intel Xeon).", "search for forms and paths on the learned potential PET-MAD, 3 runs (161 to 163 atoms): 609 to 5,886 s each on 16 vCPUs (AMD EPYC, Intel Xeon).", "force constants on the learned potential PET-MAD, from which DFT's optimiser starts, 24 runs (161 to 163 atoms): 45 to 307 s each on 8 vCPUs (AMD EPYC, Intel Xeon).", "r²SCAN relaxations of forms, paths and saddles in the DFT code, 31 runs (161 to 163 atoms): 11 to 151 s each on one H100.", "r²SCAN single point, with a search for lower electronic states, in the DFT code, 31 runs (107 to 163 atoms): 32 to 67 s each on one H100.", "PBEsol stresses of the perfect crystal, for its lattice, in the DFT code (1 atoms): 4 s on 16 vCPUs (AMD EPYC).", "PBEsol single point, with a search for lower electronic states, in the DFT code, 11 runs (161 to 163 atoms): 26 to 37 s each on one H100.", "RPBE stresses of the perfect crystal, for its lattice, in the DFT code (1 atoms): 5 s on 16 vCPUs (AMD EPYC).", "RPBE single point, with a search for lower electronic states, in the DFT code, 11 runs (161 to 163 atoms): 28 to 34 s each on one H100.", "r²SCAN single point, with a search for lower electronic states, in the DFT code (162 atoms): 60 s on one H200.", "PBEsol single point, with a search for lower electronic states, in the DFT code (162 atoms): 26 s on one H200.", "RPBE single point, with a search for lower electronic states, in the DFT code (162 atoms): 27 s on one H200.", "r²SCAN relaxations of forms, paths and saddles in the DFT code, 8 runs (107 to 108 atoms): 165 to 440 s each on 8 vCPUs (AMD EPYC, AMD EPYC 9755).", "PBEsol single point, with a search for lower electronic states, in the DFT code, 5 runs (107 to 108 atoms): 311 to 649 s each on 8 vCPUs (AMD EPYC, AMD EPYC 9755).", "RPBE single point, with a search for lower electronic states, in the DFT code, 5 runs (107 to 108 atoms): 339 to 712 s each on 8 vCPUs (AMD EPYC, AMD EPYC 9755).", "r²SCAN single point, with a search for lower electronic states, in the DFT code (108 atoms): 371 s on 16 vCPUs (AMD EPYC)."]}